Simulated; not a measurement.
{"formula": "Y4Sb3P", "space_group": "Cmmm", "property": "band gap", "method": {"name": "HSE06, without phonons or spin–orbit coupling, but for the values that name the coupling", "program": "dft", "known_error": "In our tests HSE06 closed several narrow gaps, of up to 0.3 eV, and an optical one of 0.75 eV. A zero can also be false where the real crystal has a lower symmetry."}, "values": {"band_gap_eV": 0.0, "band_gap_with_spin_orbit_eV": 0.0}, "structure": {"cell": {"a": 8.591, "b": 12.108, "c": 4.271}, "sites": [["Y", "4g", 0.2346, 0, 0], ["Y", "4j", 0, 0.2415, 0.5], ["Sb", "2c", 0.5, 0, 0.5], ["Sb", "4e", 0.25, 0.25, 0], ["P", "2d", 0, 0, 0.5]], "relaxed_in": "r²SCAN+rVV10", "starting_structure": "a calculated one from the Alexandria database"}, "ground_state": {"method": "r²SCAN+rVV10", "program": "dft", "energy_above_hull_meV_per_atom": 45, "band_gap_eV": 0.0, "band_gap_with_spin_orbit_eV": 0.0, "magnetic_order": "none"}, "notes_on_the_results": {"notes": ["When HSE06 is made self-consistent with spin–orbit coupling, there is still no gap."]}, "run_times": {"this_property": ["HSE06 single point with band energies (8 atoms, 105 k-points, bands at 6 k-points): 23 s on 16 vCPUs (AMD EPYC).", "r²SCAN+SOC single point with band energies (8 atoms, 120 k-points, with a search for the band edges over many further k-points): 11 s on 16 vCPUs (AMD EPYC).", "HSE06+SOC single point with band energies (8 atoms, 105 k-points, bands at 2 k-points): 2.4 min on 32 vCPUs (AMD EPYC).", "r²SCAN single point, 2 runs (8 atoms): 10 s (54 k-points) and 20 s (384 k-points) on 4 vCPUs (AMD EPYC).", "r²SCAN single point with band energies (8 atoms, 224 k-points, bands at 168 k-points): 9 s on 16 vCPUs (AMD EPYC).", "Together these used 89 vCPU-minutes."]}}